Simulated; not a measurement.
{"formula": "La4YAg", "space_group": "P4/mmm", "property": "orbital make-up of the electronic states", "method": {"name": "r²SCAN, with Löwdin's projections of the states", "program": "our DFT code", "known_error": "In our tests on 61 crystals, our DFT code and VASP agreed within 0.05 eV on a centre and 1 point on a share nine times in ten, but another choice of orbitals often changes a share by 10 to 60% of itself, and typically moves a centre by 0.1 eV, or by 0.3 for an early metal's d and 0.7 for a metal's p."}, "notes": ["Our DFT code projects the states on free atoms' orbitals, made orthogonal by Löwdin's method, and our own script averages over energy, so counts and shares are approximate.", "The remaining notes are on the crystal's structure and ground state.", "r²SCAN can give a metal moments that are too large, or that the real one lacks, and can choose the wrong order."], "values": {"filled_shells": null, "shares_at_the_fermi_level_percent": null}, "structure": {"cell": {"a": 3.795, "c": 14.283}, "sites": [["La", "2g", 0, 0, 0.3658], ["La", "2h", 0.5, 0.5, 0.1811], ["Y", "1a", 0, 0, 0], ["Ag", "1d", 0.5, 0.5, 0.5]], "relaxed_in": "r²SCAN", "starting_structure": "a calculated one from the Alexandria database"}, "ground_state": {"method": "r²SCAN", "program": "our DFT code", "energy_above_hull_meV_per_atom": 27, "magnetic_order": "ferrimagnetic"}, "notes_on_the_results": {"notes": ["A run for this analysis departs from the ground state's: the energy differs by over 25 meV per atom and a moment differs by 0.55 μB. So one of the two isn't converged, or they are in different states. For that reason its figures, which follow, don't count as the crystal's values. Filled states per atom, of the shells that this analysis covers, with their centre, and in brackets their mean energies around the 10% and the 90% mark: La 5d, 2.3 electrons at −0.88 eV (−2.62 to −0.15); La 4f, 0.1 electrons at −0.56 eV (−2.89 to −0.07); Y 4d, 1.8 electrons at −0.72 eV (−1.61 to −0.13); Ag 4d, 9.7 electrons at −5.00 eV (−5.18 to −4.77). Energies are from the Fermi level, and states are counted down to −12 eV, or −17 for La 5d and Y 4d. A shell may have gaps between its marks, and a little weight in a distant band can pull either one far out. The d shells of La and Y are wide enough to take in part of their neighbours' states, so their counts can be too high. The f shell of La is empty in the free atom, so what is counted in it is mixed in from other states, and depends much on the projection.", "A run for this analysis departs from the ground state's: the energy differs by over 25 meV per atom and a moment differs by 0.55 μB. So one of the two isn't converged, or they are in different states. For that reason its figures, which follow, don't count as the crystal's values. States at the Fermi level, per eV and per atom of each element: La 5d 0.973, La 4f 0.101, Y 4d 0.845 and Ag 4d 0.061. So the states there are 66% La 5d, 7% La 4f, 14% Y 4d, 1% Ag 4d and 11% in other orbitals. The d shells of La and Y are wide enough to take in part of their neighbours' states, so their shares can be too high. The f shell of La is empty in the free atom, so its share depends much on the projection. All the states, of both spins, per eV and atom: 0.979 at the Fermi level. Below it they average 1.534 over 0.3 eV and 1.264 over 1.5 eV, and above it 1.406 and 1.492. Averaged over about 0.1 eV, the curve that gives those means has 1.567 at its own Fermi level, so the figures at the Fermi level depend much on how the states are smeared and sampled. Within 1.5 eV of the Fermi level, and averaged over about 0.1 eV, that density is highest (1.83) at +1.15 eV. It is lowest (0.73) at −1.35 eV."]}, "run_times": {"this_property": ["Our DFT code, r²SCAN single point with density of states, 4 runs (6 atoms, 1,445-point k-mesh for the density of states, spin-polarised): from 33 s (243 k-points) to 77 s (784 k-points) on 16 vCPUs (AMD EPYC), summing to 3.6 min."]}}